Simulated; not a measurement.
{"title": "The residual resistivity of amorphous Al3Ni", "composition, at.%": {"Al": 75.0, "Ni": 25.0}, "the perfect crystal": "Al3Ni (space group Pnma), Pnma (62)", "series": ["The residual resistivity of amorphous Ni–Al", "The residual resistivity of Al3Ni (space group Pnma) as it loses its order", "The residual resistivity of amorphous aluminides"], "method": "The Kubo–Greenwood formula, summed by our own script on the levels and velocities of plane-wave PAW DFT in VASP 6.6.1, in r²SCAN, PBEsol and LDA, all on structures that PBEsol relaxed at 400 eV on 2×2×2 k-points. Each method has one self-consistent run on each cell, on 8 other inequivalent k-points, at 400 eV, with a Gaussian smearing of 0.1 eV and the PBE PAW datasets Al and Ni. These cells have no spin, since PBEsol, begun with parallel moments, had kept none over 0.15 μB by the end of its relaxation, though its iterations can lose weak ones. A periodic cell conducts perfectly by itself, so each one's conductivity, as a mean over directions, was summed with an added scattering rate η of 0.1 to 0.5 eV (a Lorentzian's half width), and fitted to 1/(ρ + aη) + cη. The result is the cells' mean ρ, and the extrapolation is our own. The atoms are at rest, so it leaves out phonons, as well as grain boundaries, surfaces, spin–orbit coupling and localisation beyond the cell.", "structures found by": "Three glasses of 140 atoms in a cube were quenched on the learned potential PET-MAD-XS, which has no spin, with every mass set to 40 u. Each random packing was held at 3200 K for 4 ps, cooled to 960 K at a fixed volume, in 20 ps, and then further at zero pressure. The learned potential PET-MAD relaxed its atoms, and PBEsol then relaxed those and its volume. That is a far faster quench than any real one, and a deposited film may be less dense, differently ordered, partly crystalline or of several phases.", "our tests": "We haven't tested the size of the glass's cell, or the speed of its quench.", "lab check": "This method missed its lab check on glasses. r²SCAN (or PBEsol, for one with moments) was off by a factor of 1.5 on average, where our limit for passing is 1.35, against the measured resistivities of 14 amorphous alloys of transition metals with Si, Al or N. It was too low for 12 of them, and sevenfold too low for the richest in Si. It also put two of Ti with Si in the wrong order, among three pairs that differ only in composition. All were of two elements, only one had N, and none had Cu, Ru, Rh, Ir, B, C, O or two transition metals.", "doubts": ["Some of these results are doubtful; see the notes after them."], "results": {"r²SCAN": {"the residual resistivity, in µΩ·cm": 81.9, "the same from each cell alone, µΩ·cm": [91.2, 84.0, 70.4], "the same from η of 0.2 to 0.6 eV, µΩ·cm": 86.6, "states at the Fermi level, per eV and atom": 0.33, "the perfect crystal's states there": 0.26, "energy over the perfect crystal, eV per atom": 0.142}, "PBEsol": {"the residual resistivity, in µΩ·cm": 74.9, "the same from each cell alone, µΩ·cm": [82.7, 77.0, 65.0], "the same from η of 0.2 to 0.6 eV, µΩ·cm": 79.2, "states at the Fermi level, per eV and atom": 0.35, "the perfect crystal's states there": 0.28, "energy over the perfect crystal, eV per atom": 0.137}, "LDA": {"the residual resistivity, in µΩ·cm": 73.0, "the same from each cell alone, µΩ·cm": [80.5, 75.2, 63.4], "the same from η of 0.2 to 0.6 eV, µΩ·cm": 77.4, "states at the Fermi level, per eV and atom": 0.35, "the perfect crystal's states there": 0.28, "energy over the perfect crystal, eV per atom": 0.14}}, "the methods' range, as % of their mean": 12, "each element's rough share of the states at the Fermi level within the atoms' spheres, in r²SCAN, %": {"Al": 34, "Ni": 66}, "the relaxed cells, in PBEsol": {"density, g/cm³": 3.95, "the perfect crystal's density, g/cm³": 4.03, "swelling over the perfect crystal with as many atoms, % by volume (unsure by 0.5 points or more)": 2.0, "shortest and typical distance from an atom of the first element to the nearest of the second, Å": {"Ni–Ni": [2.38, 2.7], "Ni–Al": [2.27, 2.37], "Al–Al": [2.51, 2.66]}}, "the first cell": {"vectors, Å": [[12.712, 0.0, 0.0], [0.0, 12.712, 0.0], [0.0, 0.0, 12.712]], "atoms, Å": [["Al", 5.05, 2.52, 7.21], ["Al", 3.43, 9.41, 10.7], ["Al", 11.89, 11.51, 1.31], ["Al", 6.17, 2.73, 4.64], ["Al", 3.22, 0.58, 12.26], ["Al", 3.32, 3.36, 11.61], ["Al", 11.37, 2.11, 4.5], ["Al", 9.61, 5.11, 12.55], ["Al", 9.53, 5.96, 5.92], ["Al", 6.82, 5.6, 12.16], ["Al", 5.54, 7.52, 10.55], ["Al", 12.62, 7.29, 3.5], ["Al", 8.57, 4.79, 2.29], ["Al", 5.76, 0.22, 5.68], ["Al", 5.43, 0.76, 10.45], ["Al", 4.4, 10.05, 4.57], ["Al", 9.67, 10.06, 10.62], ["Al", 3.8, 2.1, 1.89], ["Al", 12.42, 2.61, 6.92], ["Al", 6.09, 3.11, 11.76], ["Al", 0.88, 1.79, 11.05], ["Al", 2.43, 4.47, 1.21], ["Al", 9.91, 0.92, 2.31], ["Al", 7.33, 8.99, 1.83], ["Al", 3.03, 1.81, 9.45], ["Al", 8.55, 6.34, 10.14], ["Al", 4.59, 11.58, 1.45], ["Al", 2.93, 7.02, 9.51], ["Al", 1.27, 9.81, 8.83], ["Al", 0.14, 7.76, 10.34], ["Al", 0.02, 3.86, 12.56], ["Al", 0.64, 6.7, 7.95], ["Al", 4.27, 12.67, 8.08], ["Al", 8.06, 7.06, 3.52], ["Al", 1.68, 12.7, 1.83], ["Al", 2.47, 8.1, 3.66], ["Al", 6.19, 3.45, 1.8], ["Al", 3.33, 2.68, 4.62], ["Al", 1.62, 5.33, 3.63], ["Al", 1.04, 3.97, 9.13], ["Al", 4.59, 8.79, 2.17], ["Al", 12.58, 5.2, 5.99], ["Al", 8.98, 11.21, 2.17], ["Al", 7.01, 8.52, 8.6], ["Al", 7.51, 7.74, 6.04], ["Al", 9.38, 0.3, 9.51], ["Al", 1.62, 12.26, 7.32], ["Al", 8.24, 2.39, 0.49], ["Al", 6.85, 11.26, 3.8], ["Al", 10.97, 5.05, 3.78], ["Al", 7.85, 8.25, 11.83], ["Al", 7.09, 4.5, 6.52], ["Al", 5.16, 6.89, 4.52], ["Al", 10.68, 6.98, 1.55], ["Al", 1.71, 5.67, 11.3], ["Al", 3.67, 10.3, 7.14], ["Al", 3.8, 12.68, 3.75], ["Al", 9.71, 1.9, 7.0], ["Al", 5.71, 9.64, 12.47], ["Al", 0.53, 11.07, 3.81], ["Al", 11.95, 12.35, 10.38], ["Al", 12.06, 1.27, 0.52], ["Al", 10.3, 9.52, 0.51], ["Al", 1.24, 9.4, 6.02], ["Al", 2.24, 2.48, 7.03], ["Al", 6.44, 4.94, 9.46], ["Al", 0.72, 2.83, 2.64], ["Al", 9.5, 9.11, 7.62], ["Al", 11.26, 4.96, 10.43], ["Al", 10.73, 3.42, 1.67], ["Al", 5.42, 10.64, 9.28], ["Al", 11.64, 7.91, 5.98], ["Al", 10.17, 2.36, 11.51], ["Al", 8.77, 3.46, 4.8], ["Al", 11.11, 9.49, 3.09], ["Al", 2.23, 11.95, 10.12], ["Al", 12.68, 10.11, 11.79], ["Al", 6.8, 10.43, 6.44], ["Al", 7.36, 11.5, 10.75], ["Al", 10.58, 6.76, 8.43], ["Al", 1.21, 0.82, 4.81], ["Al", 11.7, 0.19, 7.7], ["Al", 6.2, 0.83, 2.61], ["Al", 10.69, 11.99, 4.38], ["Al", 6.93, 0.02, 8.11], ["Al", 2.5, 10.61, 0.14], ["Al", 4.39, 4.6, 3.32], ["Al", 9.07, 9.53, 4.8], ["Al", 3.15, 7.62, 6.76], ["Al", 9.28, 4.29, 8.39], ["Al", 9.23, 11.82, 6.76], ["Al", 9.5, 12.47, 12.43], ["Al", 1.31, 6.88, 1.18], ["Al", 5.48, 6.48, 7.41], ["Al", 2.56, 5.02, 6.08], ["Al", 11.68, 10.58, 6.56], ["Al", 6.71, 12.58, 0.23], ["Al", 6.02, 6.31, 1.88], ["Al", 3.79, 7.09, 12.59], ["Al", 0.85, 9.34, 1.73], ["Al", 11.38, 2.43, 9.31], ["Al", 10.46, 7.55, 11.45], ["Al", 8.28, 0.73, 4.63], ["Al", 7.39, 2.45, 9.08], ["Al", 3.7, 4.57, 8.46], ["Ni", 4.97, 3.03, 9.7], ["Ni", 1.66, 8.37, 12.06], ["Ni", 12.29, 0.59, 2.97], ["Ni", 10.73, 3.85, 5.9], ["Ni", 8.32, 3.94, 10.87], ["Ni", 8.06, 2.44, 2.82], ["Ni", 12.54, 5.15, 1.94], ["Ni", 4.56, 11.48, 11.55], ["Ni", 6.8, 4.91, 3.9], ["Ni", 8.0, 6.32, 7.84], ["Ni", 5.27, 8.59, 6.28], ["Ni", 4.48, 8.53, 8.62], ["Ni", 1.26, 7.04, 5.51], ["Ni", 3.44, 0.74, 6.02], ["Ni", 4.85, 4.59, 5.73], ["Ni", 1.78, 2.19, 0.53], ["Ni", 4.72, 4.72, 0.51], ["Ni", 6.59, 8.97, 4.18], ["Ni", 3.59, 6.48, 2.22], ["Ni", 2.82, 10.53, 2.74], ["Ni", 10.61, 11.07, 8.72], ["Ni", 11.89, 8.75, 8.26], ["Ni", 8.25, 6.81, 1.03], ["Ni", 12.2, 6.17, 12.28], ["Ni", 7.37, 1.93, 6.65], ["Ni", 7.82, 1.24, 11.19], ["Ni", 11.67, 4.61, 8.16], ["Ni", 0.85, 12.38, 12.2], ["Ni", 0.79, 1.41, 8.73], ["Ni", 10.33, 7.44, 4.07], ["Ni", 2.42, 11.34, 5.24], ["Ni", 1.02, 3.27, 5.03], ["Ni", 8.04, 10.73, 8.65], ["Ni", 4.37, 5.4, 10.76], ["Ni", 8.11, 10.44, 0.03]]}, "notes_on_the_results": {"doubts": ["A relaxation stopped early, with forces of up to 0.10 eV/Å and pressures of up to 0.2 GPa."]}, "run_times": ["melting and quenching, on the learned potential PET-MAD-XS, 3 runs (140 atoms): 1,381 to 1,452 s each on 4 vCPUs (AMD EPYC).", "relaxations with the learned potential PET-MAD, and not DFT, 4 runs (140 to 192 atoms): 37 to 56 s each on 4 vCPUs (AMD EPYC).", "PBEsol test for moments, in VASP, 4 runs (140 to 192 atoms): 326 to 874 s each on 32 vCPUs (AMD EPYC, Intel Xeon).", "PBEsol relaxation, in VASP, 9 runs (140 to 192 atoms): 452 to 1,913 s each on 32 vCPUs (AMD EPYC, Intel Xeon).", "r²SCAN single point with optical matrix elements, in VASP, 6 runs (140 to 192 atoms): 623 to 3,461 s each on 32 vCPUs (AMD EPYC, Intel Xeon).", "PBEsol single point with optical matrix elements, in VASP, 6 runs (140 to 192 atoms): 422 to 1,398 s each on 32 vCPUs (AMD EPYC).", "LDA single point with optical matrix elements, in VASP, 6 runs (140 to 192 atoms): 520 to 1,204 s each on 32 vCPUs (AMD EPYC, Intel Xeon)."]}